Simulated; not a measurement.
{"formula": "Sr3ScAl2O8", "space_group": "C2/c", "property": "electric field gradients and quadrupole couplings", "method": {"name": "r²SCAN", "program": "dft", "known_error": "In our tests on 74 crystals, none a known magnet or with a U, 83 quadrupole couplings lay typically 10% from the measured ones, but small ones can be far off, and in four salts with nearly degenerate d orbitals Fe's Mössbauer splittings were mostly 1.6 to 3 times too large."}, "notes": ["The gradients are for atoms at rest. Vzz is the tensor's principal value of largest size. A coupling is the size of eQVzz/h, for the isotope's tabulated quadrupole moment Q (Stone, IAEA, INDC(NDS)-0833, 2021). A site's number counts its element's sites in the structure's order.", "The gradients are those of the magnetic state, whose order, uneven filling of the orbitals or slight distortion can give a site a gradient or an asymmetry that the structure's symmetry forbids. Where it makes a site's atoms differ, the largest is given. An NQR line leaves out the hyperfine field of that order, which would split it.", "The remaining notes are on the crystal's structure and ground state.", "Where the moments lie on non-metals, the gap in r²SCAN can be far narrower than a hybrid functional's.", "r²SCAN can choose the wrong magnetic order, or give one to a crystal that really has none."], "caution": "Some of these results are doubtful; see the notes after them.", "values": {"sites": {"Sr1": {"Vzz_1e21_V_per_m2": 6.53, "asymmetry": 0.71, "isotope": "87Sr", "quadrupole_coupling_size_MHz": 48.1, "highest_NQR_line_MHz": 7.69}, "Sr2": {"Vzz_1e21_V_per_m2": 7.52, "asymmetry": 0.84, "isotope": "87Sr", "quadrupole_coupling_size_MHz": 55.5, "highest_NQR_line_MHz": 8.7}, "Sc": {"Vzz_1e21_V_per_m2": 4.26, "asymmetry": 0.45, "isotope": "45Sc", "quadrupole_coupling_size_MHz": 22.6, "highest_NQR_line_MHz": 4.75}, "Al": {"Vzz_1e21_V_per_m2": -0.76, "asymmetry": 0.28, "Vzz_axis": "at 75° to its shortest bond (to O)", "isotope": "27Al", "quadrupole_coupling_size_MHz": 2.71, "highest_NQR_line_MHz": 0.8}, "O1": {"Vzz_1e21_V_per_m2": 12.3, "asymmetry": 0.14, "isotope": "17O", "quadrupole_coupling_size_MHz": 7.61, "highest_NQR_line_MHz": 2.27}, "O2": {"Vzz_1e21_V_per_m2": 2.39, "asymmetry": 0.25, "isotope": "17O", "quadrupole_coupling_size_MHz": 1.48, "highest_NQR_line_MHz": 0.439}, "O3": {"Vzz_1e21_V_per_m2": 1.07, "asymmetry": 0.14, "isotope": "17O", "quadrupole_coupling_size_MHz": 0.663, "highest_NQR_line_MHz": 0.198}, "O4": {"Vzz_1e21_V_per_m2": 1.46, "asymmetry": 0.41, "isotope": "17O", "quadrupole_coupling_size_MHz": 0.903, "highest_NQR_line_MHz": 0.263}}}, "structure": {"cell": {"a": 17.096, "b": 5.617, "c": 9.734, "beta": 124.39}, "sites": [["Sr", "4e", 0, 0.6862, 0.25], ["Sr", "8f", 0.1697, 0.2292, 0.2505], ["Sc", "4c", 0.25, 0.25, 0], ["Al", "8f", 0.1139, 0.2457, 0.524], ["O", "8f", 0.0054, 0.3314, 0.0748], ["O", "8f", 0.134, 0.0311, 0.9648], ["O", "8f", 0.1702, 0.4588, 0.4773], ["O", "8f", 0.176, 0.2423, 0.7414]], "relaxed_in": "r²SCAN", "starting_structure": "a calculated one from the Alexandria database"}, "ground_state": {"method": "r²SCAN", "program": "dft", "energy_above_hull_meV_per_atom": 60, "magnetic_order": "ferromagnetic", "kind_of_order_is_decided_in_this_method": false}, "notes_on_the_results": {"notes": ["By Löwdin's projections, Al's p orbital along the axis of Vzz holds 0.45 electrons, and the two across it 0.43 each on average. These counts move charge from anions to cations, so they compare only between sites with like neighbours, and to about 0.03 electron. In our tests an imbalance of under 0.2 electron followed the gradient poorly.", "Where the asymmetry is near 1, Vzz's sign and axis say little.", "The remaining notes are on the crystal's structure and ground state.", "The crystal's relaxation began in space group P-3m1 with 14 atoms in the primitive cell, and didn't keep that symmetry.", "The magnetic order is undecided, since the lowest states are too close to rank with confidence.", "The gap depends on the order: in r²SCAN and on the same k-points, another state, with opposed spins and no net moment, has a gap that is 0.05 eV wider."]}, "run_times": {"this_property": ["r²SCAN single point with electric field gradients (56 atoms, 144 k-points, spin-polarised): 3.6 min on 16 vCPUs (AMD EPYC).", "r²SCAN single point (56 atoms, 144 k-points, spin-polarised): 6.6 min on 16 vCPUs (AMD EPYC).", "Together these used 2.7 vCPU-hours."]}}